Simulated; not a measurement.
{"formula": "FeTeCl7", "space_group": "P1", "property": "electric field gradients and quadrupole couplings", "method": {"name": "r²SCAN+U+rVV10 (U = 2.5 eV on Fe)", "program": "dft", "known_error": "In our tests on 74 crystals, none a known magnet or with a U, 83 quadrupole couplings lay typically 10% from the measured ones, but small ones can be far off, and in four salts with nearly degenerate d orbitals Fe's Mössbauer splittings were mostly 1.6 to 3 times too large."}, "notes": ["The gradients are for atoms at rest. Vzz is the tensor's principal value of largest size. A coupling is the size of eQVzz/h, for the isotope's tabulated quadrupole moment Q (Stone, IAEA, INDC(NDS)-0833, 2021). A site's number counts its element's sites in the structure's order.", "Spin–orbit coupling is left out, which can move the gradients at and beside Te. In our tests it moved some heavy elements' by next to nothing, and Bi's in Bi₂Se₃ by over half.", "The gradients are those of the magnetic state, whose order, uneven filling of the orbitals or slight distortion can give a site a gradient or an asymmetry that the structure's symmetry forbids. Where it makes a site's atoms differ, the largest is given. An NQR line leaves out the hyperfine field of that order, which would split it.", "The remaining notes are on the crystal's structure and ground state.", "In our tests on five chlorides and bromides, the gap in r²SCAN with a U was up to 1.5 eV too narrow.", "r²SCAN+U+rVV10 can choose the wrong magnetic order, or give one to a crystal that really has none."], "values": {"sites": {"Fe1": {"Vzz_1e21_V_per_m2": -4.3, "asymmetry": 0.14}, "Fe2": {"Vzz_1e21_V_per_m2": -3.72, "asymmetry": 0.08}, "Te1": {"Vzz_1e21_V_per_m2": -25.4, "asymmetry": 0.0}, "Te2": {"Vzz_1e21_V_per_m2": -25.4, "asymmetry": 0.03}, "Cl1": {"Vzz_1e21_V_per_m2": 10.3, "asymmetry": 0.6, "Vzz_axis": "at 16° to its shortest bond (to Fe)", "isotope": "35Cl", "quadrupole_coupling_size_MHz": 20.4, "highest_NQR_line_MHz": 10.8}, "Cl2": {"Vzz_1e21_V_per_m2": 10.2, "asymmetry": 0.53, "Vzz_axis": "at 16° to its shortest bond (to Fe)", "isotope": "35Cl", "quadrupole_coupling_size_MHz": 20.1, "highest_NQR_line_MHz": 10.5}, "Cl3": {"Vzz_1e21_V_per_m2": 27.7, "asymmetry": 0.02, "Vzz_axis": "towards a neighbouring Te", "isotope": "35Cl", "quadrupole_coupling_size_MHz": 54.7, "highest_NQR_line_MHz": 27.3}, "Cl4": {"Vzz_1e21_V_per_m2": 9.6, "asymmetry": 0.08, "Vzz_axis": "towards a neighbouring Fe", "isotope": "35Cl", "quadrupole_coupling_size_MHz": 19.0, "highest_NQR_line_MHz": 9.49}, "Cl5": {"Vzz_1e21_V_per_m2": 10.2, "asymmetry": 0.69, "Vzz_axis": "at 18° to its shortest bond (to Fe)", "isotope": "35Cl", "quadrupole_coupling_size_MHz": 20.1, "highest_NQR_line_MHz": 10.8}, "Cl6": {"Vzz_1e21_V_per_m2": 27.5, "asymmetry": 0.03, "Vzz_axis": "towards a neighbouring Te", "isotope": "35Cl", "quadrupole_coupling_size_MHz": 54.4, "highest_NQR_line_MHz": 27.2}, "Cl7": {"Vzz_1e21_V_per_m2": 28.0, "asymmetry": 0.03, "Vzz_axis": "towards a neighbouring Te", "isotope": "35Cl", "quadrupole_coupling_size_MHz": 55.3, "highest_NQR_line_MHz": 27.7}, "Cl8": {"Vzz_1e21_V_per_m2": 27.7, "asymmetry": 0.01, "Vzz_axis": "towards a neighbouring Te", "isotope": "35Cl", "quadrupole_coupling_size_MHz": 54.6, "highest_NQR_line_MHz": 27.3}, "Cl9": {"Vzz_1e21_V_per_m2": 9.75, "asymmetry": 0.65, "Vzz_axis": "at 16° to its shortest bond (to Fe)", "isotope": "35Cl", "quadrupole_coupling_size_MHz": 19.3, "highest_NQR_line_MHz": 10.3}, "Cl10": {"Vzz_1e21_V_per_m2": 28.6, "asymmetry": 0.02, "Vzz_axis": "towards a neighbouring Te", "isotope": "35Cl", "quadrupole_coupling_size_MHz": 56.6, "highest_NQR_line_MHz": 28.3}, "Cl11": {"Vzz_1e21_V_per_m2": 9.91, "asymmetry": 0.61, "Vzz_axis": "at 17° to its shortest bond (to Fe)", "isotope": "35Cl", "quadrupole_coupling_size_MHz": 19.6, "highest_NQR_line_MHz": 10.4}, "Cl12": {"Vzz_1e21_V_per_m2": 28.3, "asymmetry": 0.02, "Vzz_axis": "towards a neighbouring Te", "isotope": "35Cl", "quadrupole_coupling_size_MHz": 55.9, "highest_NQR_line_MHz": 28.0}, "Cl13": {"Vzz_1e21_V_per_m2": 9.51, "asymmetry": 0.07, "Vzz_axis": "towards a neighbouring Fe", "isotope": "35Cl", "quadrupole_coupling_size_MHz": 18.8, "highest_NQR_line_MHz": 9.4}, "Cl14": {"Vzz_1e21_V_per_m2": 10.2, "asymmetry": 0.66, "Vzz_axis": "at 17° to its shortest bond (to Fe)", "isotope": "35Cl", "quadrupole_coupling_size_MHz": 20.1, "highest_NQR_line_MHz": 10.8}}}, "structure": {"cell": {"a": 6.449, "b": 8.289, "c": 9.815, "alpha": 85.28, "beta": 77.41, "gamma": 82.4}, "sites": [["Fe", "1a", 0, 0, 0], ["Fe", "1a", 0.2566, 0.4247, 0.4519], ["Te", "1a", 0.4471, 0.3824, 0.9737], ["Te", "1a", 0.6939, 0.8104, 0.4305], ["Cl", "1a", 0.0522, 0.6413, 0.5495], ["Cl", "1a", 0.1559, 0.3737, 0.258], ["Cl", "1a", 0.1544, 0.505, 0.8849], ["Cl", "1a", 0.2255, 0.2166, 0.5987], ["Cl", "1a", 0.3394, 0.0535, 0.9458], ["Cl", "1a", 0.4218, 0.9254, 0.3173], ["Cl", "1a", 0.4807, 0.7998, 0.6539], ["Cl", "1a", 0.5603, 0.6264, 0.0148], ["Cl", "1a", 0.5954, 0.4788, 0.3931], ["Cl", "1a", 0.6764, 0.3549, 0.7568], ["Cl", "1a", 0.7948, 0.2138, 0.1007], ["Cl", "1a", 0.8185, 0.054, 0.4572], ["Cl", "1a", 0.9011, 0.9268, 0.8212], ["Cl", "1a", 0.9942, 0.7914, 0.1598]], "relaxed_in": "r²SCAN+U+rVV10 (U = 2.5 eV on Fe)", "starting_structure": "a measured one from the Crystallography Open Database"}, "ground_state": {"method": "r²SCAN+U+rVV10", "program": "dft", "energy_above_hull_meV_per_atom": 18, "magnetic_order": "ferrimagnetic"}, "notes_on_the_results": {"notes": ["By Löwdin's projections, Cl10's p orbital along the axis of Vzz holds 1.42 electrons, and the two across it 1.93 each on average; Cl12's p orbital along the axis of Vzz holds 1.43 electrons, and the two across it 1.92 each on average; Cl7's p orbital along the axis of Vzz holds 1.43 electrons, and the two across it 1.92 each on average. These counts move charge from anions to cations, so they compare only between sites with like neighbours, and to about 0.03 electron. In our tests such counts followed large changes of a gradient, but not always those of about 10%.", "The remaining notes are on the crystal's structure and ground state.", "Its opposed Fe moments are equal, as in an antiferromagnet, and it counts as ferrimagnetic only because no symmetry relates their sites."]}, "run_times": {"this_property": ["r²SCAN+U+rVV10 single point with electric field gradients (18 atoms, 96 k-points, spin-polarised): 94 s on 16 vCPUs (AMD EPYC).", "r²SCAN+U+rVV10 single point (18 atoms, 96 k-points, spin-polarised): 2.2 min on 16 vCPUs (AMD EPYC).", "Together these used 61 vCPU-minutes."]}}